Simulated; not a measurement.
{"formula": "Ni4IrSn", "space_group": "C2/m", "property": "Mössbauer parameters", "of": {"nucleus": "119Sn"}, "method": {"name": "r²SCAN", "program": "dft", "known_error": "In our tests its isomer shifts missed 27 measured ones by 0.12 mm/s on average, and its splittings were typically a quarter off, and too large for tin(II)."}, "notes": ["The parameters are for atoms at rest. Velocities are for the γ ray of 23.87 keV. The splitting has the sign of eQVzz, for the excited level's tabulated quadrupole moment Q of −132 mb (Stone, IAEA, INDC(NDS)-0833, 2021).", "The hyperfine field rests on the calculated magnetic order, leaves out its orbital and dipolar parts, and isn't given as a value. At Sb in Pd₂MnSb it was 15% too large (Phys. Rev. C 13, OSTI 7362589).", "The isomer shift is against CaSnO₃ or SnO₂, from the density at the nucleus by a straight line that is fitted to the measured shifts of 27 sites. How well it ranks similar crystals hasn't been tested.", "Spin–orbit coupling is left out, which can move the gradients at and beside Ir and Sn. In our tests it moved some heavy elements' by next to nothing, and Bi's in Bi₂Se₃ by over half.", "The gradients are those of the magnetic state, whose order, uneven filling of the orbitals or slight distortion can give a site a gradient or an asymmetry that the structure's symmetry forbids."], "caution": "The crystal's structure or ground state is in some doubt; see the notes after the results.", "values": {"sites": {"Sn": {"isomer_shift_mm_per_s": 1.23, "quadrupole_splitting_mm_per_s": -0.41, "Vzz_1e21_V_per_m2": 4.94, "asymmetry": 0.04, "Vzz_axis": "at 55° to its shortest bond (to Ni)", "contact_hyperfine_field_T": null}}}, "structure": {"cell": {"a": 4.49, "b": 7.807, "c": 4.465, "beta": 105.74}, "sites": [["Ni", "4g", 0, 0.324, 0], ["Ni", "4h", 0, 0.1669, 0.5], ["Ir", "2a", 0, 0, 0], ["Sn", "2d", 0, 0.5, 0.5]], "relaxed_in": "r²SCAN", "starting_structure": "a calculated one from the Alexandria database"}, "ground_state": {"method": "r²SCAN", "program": "dft", "energy_above_hull_meV_per_atom": 71, "magnetic_order": "antiferromagnetic", "kind_of_order_is_decided_in_this_method": false}, "notes_on_the_results": {"notes": ["At Sn the calculation gives a contact hyperfine field of zero.", "By Löwdin's projections, Sn's valence shell holds 1.38 s and 3.11 p electrons, of which the p orbital along the axis of Vzz holds 1.03 electrons, and the two across it 1.04 each on average. These counts move charge from anions to cations, so they compare only between sites with like neighbours, and to about 0.03 electron. In our tests an imbalance of under 0.2 electron followed the gradient poorly. In a few test crystals an s electron was worth about +3.6 mm/s of shift, and a p electron −0.4.", "The remaining notes are on the crystal's structure and ground state.", "The magnetic order is undecided, since the lowest states are too close to rank with confidence. DFT often gives a metal weak moments that the real one lacks, so this one's may not be real.", "The moments vanish in a run with spin–orbit coupling, so the magnetic order that is given may exist only without it."]}, "run_times": {"this_property": ["r²SCAN single point with electric field gradients, 2 runs (12 atoms, spin-polarised): 59 s (675 k-points) and 65 s (1,152 k-points) on 16 vCPUs.", "r²SCAN single point (12 atoms, 675 k-points, spin-polarised): 58 s on 16 vCPUs (AMD EPYC).", "Together these used 49 vCPU-minutes."]}}